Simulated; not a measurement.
{"formula": "WMoTeSe2S", "space_group": "P3m1", "property": "Bader charges", "method": {"name": "r²SCAN+rVV10, with Bader's analysis of the density", "program": "our DFT code", "known_error": "In our tests on over 100 crystals, our DFT code's and VASP's mean charges of an element differed by 0.01 e in the median, and by about 0.3 e at most, in perchlorates, where our DFT code's match a calculation with all the electrons."}, "notes": ["Sites are numbered by element in the order of the structure's list, and are given only where an element's atoms differ by 0.05 e or more.", "A Bader charge is not an oxidation state: in a salt it's usually smaller, and in an alloy it also counts how the atoms share the space.", "Our own script averages the atoms' charges, and gives any maximum of the density on a bond between two like atoms of a non-metal or metalloid to those atoms.", "Electrons between the atoms, as in an electride, count as an atom's unless the density has a maximum there.", "The values leave out spin–orbit coupling."], "caution": "The crystal's structure or ground state is in some doubt; see the notes after the results.", "structure": {"cell": {"a": 3.324, "c": 26.485}, "sites": [["W", "1a", 0, 0, 0], ["W", "1b", "1/3", "2/3", 0.2621], ["Mo", "1a", 0, 0, 0.5233], ["Mo", "1b", "1/3", "2/3", 0.7615], ["Te", "1a", 0, 0, 0.1907], ["Te", "1a", 0, 0, 0.3334], ["Se", "1b", "1/3", "2/3", 0.0626], ["Se", "1b", "1/3", "2/3", 0.4609], ["Se", "1b", "1/3", "2/3", 0.5856], ["Se", "1b", "1/3", "2/3", 0.9374], ["S", "1a", 0, 0, 0.7045], ["S", "1a", 0, 0, 0.8185]], "relaxed_in": "r²SCAN+rVV10", "starting_structure": "a calculated one from the Alexandria database"}, "values": {"mean_charges_e": {"W": 0.91, "Mo": 1.21, "Te": -0.31, "Se": -0.56, "S": -0.69}, "charges_of_unlike_sites_e": {"W1": 1.18, "W2": 0.65, "Mo1": 1.07, "Mo2": 1.36, "Se1": -0.61, "Se2": -0.55, "Se3": -0.52, "Se4": -0.58}, "mean_basin_volumes_Å3": {"W": 15.1, "Mo": 13.6, "Te": 27.2, "Se": 24.2, "S": 22.5}}, "ground_state": {"method": "r²SCAN+rVV10", "program": "our DFT code", "energy_above_hull_meV_per_atom": 80, "magnetic_order": "none"}, "notes_on_the_results": {"notes": ["The remaining notes are on the crystal's structure and ground state.", "The crystal's relaxation moved far from the starting structure.", "Another structure of this formula, one from the Materials Project in space group P3m1 too but with its atoms arranged differently, lies 35 meV per atom below the crystal.", "The ground state's bands, in r²SCAN+rVV10, touch or overlap only slightly, and that functional can close a real gap.", "Spin–orbit coupling takes the ground state's density of states at the Fermi level from 0.05 to 0.08 per eV per atom."]}, "run_times": {"this_property": ["Our DFT code, r²SCAN+rVV10 single point with Bader charges (12 atoms, 441 k-points): 22 s on 16 vCPUs (AMD EPYC)."]}}